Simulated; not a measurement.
{"series": "Ir(cod)(Cp)* → Ir(cyclo[CCHCHCHCH])(cod)* + H* (cod is 1,5-cyclooctadiene, C8H12) (Cp is cyclopentadienyl, C5H5), on the clean faces of conductors", "what_changes": "the face", "about": "These values are gathered from the members' own records, and the series may have further members that aren't given here. A pair of members is compared in the methods that have both. The methods disagree on it if two put it in opposite orders, each by more than any stated margin, and it's otherwise too close to tell if one is within that margin. Signs are counted likewise. A percentage is null where the mean size is within the margin. Agreement between methods doesn't show that they're right.", "quantities": [{"quantity": "the reaction's energy, in eV", "methods_and_checks": ["Plane-wave PAW DFT. rev-vdW-DF2 made the structures and vibrations, from starts that learned potentials proposed, and r²SCAN+rVV10, optB88-vdW and RPBE are single points on those structures. optB88-vdW is close kin to rev-vdW-DF2, so their agreement shows little, and RPBE has no dispersion, so it binds large fragments too weakly. A star marks what is adsorbed. Each fragment is alone in its cell on a clean face, where a film that grows is crowded and rough. Energies are electronic, with no zero-point energy unless they say so. Against 9 binding energies of H, O and small molecules on Ru, Rh and Ir, derived from measurements, the mean absolute error was 0.33 eV (29% of the mean size) in rev-vdW-DF2, 0.49 (43%) in r²SCAN+rVV10, 0.33 (29%) in optB88-vdW and 0.29 (25%) in RPBE. In rev-vdW-DF2, all of them were too strong. RPBE's error is mostly that of NH₃ and two alkanes, which it binds too weakly or not at all. In rev-vdW-DF2, 7 differences between them of over 0.2 eV (0.61 on average) were 25% off, and 100% had the right sign. So rev-vdW-DF2 missed our pass mark (0.2 eV and 25%, with differences under 50% off and 85% right in sign). Trends between faces are barely tested. No measured case had a halogen, a precursor or a large ligand, or was on Mo or a compound. In all 26 whole reactions that were checked against tabulated enthalpies (of metal halides, carbonyls and RuO₄), all four methods put the way from the gaseous precursor to the film too far uphill, by a mean 1.6 to 1.9 eV a molecule (47% to 57% of the mean size). Their spread doesn't show this error, and how it's shared among the steps is unknown."], "members": [{"member": "Ir(100)", "note": "Ir(cod)(Cp)* is taken as it lands from the gas, with no full bond from its Ir to the slab. A form with one may be much lower, and may be the one in which it lands on another face. Ir(cyclo[CCHCHCHCH])(cod)* has a ring that lies on the slab, and holds its Ir by only one carbon, so it's well on the way to splitting.", "rev-vdW-DF2": -3.67, "r²SCAN+rVV10": -4.01, "optB88-vdW": -3.59, "RPBE": -2.67}, {"member": "Ir(111)", "note": "Ir(cod)(Cp)* is taken as it lands from the gas, with no full bond from its Ir to the slab. A form with one may be much lower, and may be the one in which it lands on another face. Ir(cyclo[CCHCHCHCH])(cod)* has a ring that lies on the slab, and holds its Ir by only one carbon, so it's well on the way to splitting.", "rev-vdW-DF2": -2.82, "r²SCAN+rVV10": -3.14, "optB88-vdW": -2.65, "RPBE": -1.84}, {"member": "Ir(211)", "note": "Ir(cod)(Cp)* has a ring that lies on the slab, and holds its Ir by only one carbon, so it's well on the way to splitting. Ir(cyclo[CCHCHCHCH])(cod)* has a ring that lies on the slab, and holds its Ir by only one carbon, so it's well on the way to splitting.", "rev-vdW-DF2": -1.23, "r²SCAN+rVV10": -1.32, "optB88-vdW": -1.2, "RPBE": -1.69}], "agreement": {"margin": 0.05, "all methods but RPBE": {"on_each_member's_sign": {"agree": 3, "disagree": 0}, "on_each_pair's_order": {"agree": 3, "disagree": 0}}, "all methods": {"on_each_member's_sign": {"agree": 3, "disagree": 0}, "on_each_pair's_order": {"agree": 3, "disagree": 0}}, "r²SCAN+rVV10 against rev-vdW-DF2": {"on_each_member's_sign": {"agree": 3, "disagree": 0}, "on_each_pair's_order": {"agree": 3, "disagree": 0}, "mean_difference": -0.25, "mean_absolute_difference_as_percent_of_the_mean_size": 9.7, "mean_absolute_difference_in_changes_between_members_as_percent_of_their_mean_size": 10.2}, "optB88-vdW against rev-vdW-DF2": {"on_each_member's_sign": {"agree": 3, "disagree": 0}, "on_each_pair's_order": {"agree": 3, "disagree": 0}, "mean_difference": 0.0933, "mean_absolute_difference_as_percent_of_the_mean_size": 3.6, "mean_absolute_difference_in_changes_between_members_as_percent_of_their_mean_size": 5.7}, "RPBE against rev-vdW-DF2": {"on_each_member's_sign": {"agree": 3, "disagree": 0}, "on_each_pair's_order": {"agree": 3, "disagree": 0}, "mean_difference": 0.507, "mean_absolute_difference_as_percent_of_the_mean_size": 31.6, "mean_absolute_difference_in_changes_between_members_as_percent_of_their_mean_size": 59.8}}}, {"quantity": "the barrier, as the rise from the reactants to the highest of them, the top and the products, in eV", "methods_and_checks": ["Plane-wave PAW DFT. rev-vdW-DF2 made the structures and vibrations, from starts that learned potentials proposed, and r²SCAN+rVV10, optB88-vdW and RPBE are single points on those structures. optB88-vdW is close kin to rev-vdW-DF2, so their agreement shows little, and RPBE has no dispersion, so it binds large fragments too weakly. A star marks what is adsorbed. Each fragment is alone in its cell on a clean face, where a film that grows is crowded and rough. Energies are electronic, with no zero-point energy unless they say so. Against 15 barriers of small molecules on Ru, Rh, Ir and NiAl, derived from measurements (three are those of functionals that match molecular beams, one of them RPBE), the mean absolute error was 0.41 eV (46% of the mean size) in rev-vdW-DF2, 0.50 (55%) in r²SCAN+rVV10, 0.35 (39%) in optB88-vdW and 0.16 (18%) in RPBE. On average rev-vdW-DF2 put the 7 from the gas 0.56 eV (77%) too low, the 5 splittings on the surface 0.29 eV (31%) too low and the 3 recombinations 0.28 eV (22%) too high. In rev-vdW-DF2, 29 differences between them of over 0.2 eV (0.87 on average) were 58% off, and 86% had the right sign. So rev-vdW-DF2 missed our pass mark (0.2 eV and 25%, with differences under 50% off and 85% right in sign). RPBE met it. Trends between faces are barely tested. No measured case had a halogen, a precursor or a large ligand, or was on Mo or a silicide. In all 26 whole reactions that were checked against tabulated enthalpies (of metal halides, carbonyls and RuO₄), all four methods put the way from the gaseous precursor to the film too far uphill, by a mean 1.6 to 1.9 eV a molecule (47% to 57% of the mean size). Their spread doesn't show this error, and how it's shared among the steps is unknown."], "members": [{"member": "Ir(100)", "note": "Ir(cod)(Cp)* is taken as it lands from the gas, with no full bond from its Ir to the slab. A form with one may be much lower, and may be the one in which it lands on another face. Ir(cyclo[CCHCHCHCH])(cod)* has a ring that lies on the slab, and holds its Ir by only one carbon, so it's well on the way to splitting.", "r²SCAN+rVV10": 0.45, "optB88-vdW": 0.27, "RPBE": 0.42}, {"member": "Ir(111)", "note": "Ir(cod)(Cp)* is taken as it lands from the gas, with no full bond from its Ir to the slab. A form with one may be much lower, and may be the one in which it lands on another face. Ir(cyclo[CCHCHCHCH])(cod)* has a ring that lies on the slab, and holds its Ir by only one carbon, so it's well on the way to splitting. ", "rev-vdW-DF2": 0.0, "r²SCAN+rVV10": 0.0, "optB88-vdW": 0.01, "RPBE": 0.04}, {"member": "Ir(211)", "note": "Ir(cod)(Cp)* has a ring that lies on the slab, and holds its Ir by only one carbon, so it's well on the way to splitting. Ir(cyclo[CCHCHCHCH])(cod)* has a ring that lies on the slab, and holds its Ir by only one carbon, so it's well on the way to splitting.", "rev-vdW-DF2": 0.65, "r²SCAN+rVV10": 0.66, "optB88-vdW": 0.72, "RPBE": 0.61}]}]}